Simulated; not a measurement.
{"molecule": "TiF4(NCMe)", "what": "The cross section and rate for the ionisation of (acetonitrile)tetrafluorotitanium by electrons, with its polarisability, in the gas", "formula": "C2H3F4NTi", "ligands": {"NCMe": "acetonitrile"}, "about": "Each species is calculated as one molecule in vacuum, in its lowest form found. Molecules are chosen to fill series, and some have never been made.", "series": ["The ions of MF4(NCMe), in the gas", "The ions of TiF4L (L neutral), in the gas"], "method": {"structure": "The lowest form found of the neutral, a singlet, from starts that the learned potential OrbMol-v2 proposed. It was relaxed in ωB97X-D3(BJ), in PySCF.", "cross_section": "The binary-encounter-Bethe (BEB) model of Kim and Rudd (Phys. Rev. A 50, 3954), a formula with no fitted constant, on the binding and kinetic energies of Hartree–Fock orbitals from PySCF 2.15.1. Those are in def2-TZVP. The level with the largest share (74%) of the orbital that ωB97X-D3(BJ)'s ion lacks is moved to ωB97M-V's vertical ionisation energy, as is any that lies above that, and the others keep Hartree–Fock's energies, which are often too deep. The rates depend strongly on those levels, so they're rougher than the peak. It's the total over all the ions that a collision gives, but leaves out excitation followed by autoionisation. Orbitals of like energies are listed together. Atoms beyond Ne have that basis uncontracted, and SBKJC core potentials, after Huo and Kim (Chem. Phys. Lett. 319, 576). Ionisation from those cores is left out.", "on_G₀W₀'s_levels": "The same sum, on ωB97X-D3(BJ)'s orbitals in that basis, with their binding energies from PySCF's G₀W₀ (density-fitted, by analytic continuation), and with no level moved. Each estimates a band of the photoelectron spectrum, without spin–orbit coupling, though beyond about 20 eV a real band often breaks up into satellites. Levels that DFT puts deeper than 40 eV only keep DFT's energies, and are marked so. A level's make-up is Löwdin's, in the free atoms' orbitals.", "dipole_and_polarisability": "ωB97M-V without its VV10 term, in PySCF, with all electrons in x2c-TZVPPall and diffuse functions. The polarisability is the electronic part alone, from the dipole in small static fields."}, "checks_against_measurements": ["On 1 measured peak cross section of a transition metal's compound, BEB on Hartree–Fock's levels is off by 0.30 Å² (2.0%), but that is too few to judge. BEB on G₀W₀'s levels is off by 9.7%.", "The rates, and the cross sections away from the peak, aren't checked.", "On 23 measured first photoelectron bands of transition metals' compounds (mostly closed shells), G₀W₀ is off by a mean of 0.25 eV (2.6%) and at most 0.7 eV, which passes the limit of 5% that was set beforehand. Their deeper levels aren't checked.", "On 16 measured polarisabilities (of hydrides, halides, three metallocenes and OsO4), ωB97M-V is off by a mean of 0.31 Å³ (3.6%), which passes the limit of 6% that was set beforehand, as do its trends. It had no case like this one, so this counts as unchecked."], "doubts": ["Some of these results are doubtful; see the notes after them."], "vertical_ionisation_energy_eV": {"ωB97M-V": 13.26, "PBE0-D3(BJ)": 12.7, "r²SCAN-D4": 12.11, "B2GP-PLYP-D3(BJ)": 13.61, "CCSD(T)": 13.68}, "Hartree–Fock_orbitals_[binding_eV,kinetic_eV,electrons]": [[14.4, 40.3, 4, "moved to the ionisation energy"], [16.4, 83.5, 6], [16.8, 84.3, 2], [17.2, 82.4, 4], [17.7, 82.9, 2], [18.0, 68.5, 4], [18.3, 35.9, 4], [18.4, 82.6, 6], [18.8, 55.2, 2], [20.5, 44.5, 2], [29.5, 38.5, 2], [35.2, 61.0, 2], [41.7, 107.7, 8], [55.0, 66.5, 6], [85.2, 37.8, 2], [308.4, 435.8, 4], [425.3, 602.0, 2], [714.8, 1013.4, 8]], "BEB_cross_section_Å²": {"15 eV": 0.205, "20 eV": 1.52, "30 eV": 5.32, "50 eV": 9.35, "70 eV": 11.0, "100 eV": 11.7, "200 eV": 10.6, "500 eV": 6.88, "1000 eV": 4.36}, "its_peak": {"eV": 108, "Å²": 11.7}, "BEB_rate_coefficient_for_Maxwellian_electrons_m³_per_s": {"kT = 2 eV": {"value": 3.5e-17, "with_the_methods'_highest_and_lowest_ionisation_energies": [3e-17, 6.2e-17]}, "kT = 3 eV": {"value": 5.5e-16, "with_the_methods'_highest_and_lowest_ionisation_energies": [5e-16, 7.6e-16]}, "kT = 5 eV": {"value": 6.2e-15, "with_the_methods'_highest_and_lowest_ionisation_energies": [5.9e-15, 7.3e-15]}, "kT = 10 eV": {"value": 5e-14, "with_the_methods'_highest_and_lowest_ionisation_energies": [4.9e-14, 5.4e-14]}}, "on_G₀W₀'s_levels": {"G₀W₀_levels_[binding_eV,kinetic_eV,electrons,make-up]": [[13.7, 57.1, 4, "33% N 2p, 32% F 2p"], [13.9, 84.1, 2, "78% F 2p"], [14.1, 75.5, 4, "74% F 2p"], [14.3, 86.6, 2, "100% F 2p"], [14.7, 83.2, 4, "95% F 2p"], [15.1, 85.0, 2, "92% F 2p"], [15.6, 75.4, 4, "78% F 2p"], [15.8, 85.3, 6, "81% F 2p"], [16.5, 56.5, 2, "39% N 2p, 22% F 2p"], [17.3, 28.0, 4, "63% C 2p, 26% H 1s"], [18.7, 42.2, 2, "48% C 2p"], [26.2, 39.9, 2, "47% C 2s, 24% C 2p"], [30.3, 61.9, 2, "42% N 2s, 29% C 2s"], [35.5, 109.4, 8, "90% F 2s"], [46.9, 65.2, 6, "95% Ti 3p", "DFT's"], [72.0, 37.1, 2, "98% Ti 3s", "DFT's"], [282.1, 435.3, 4, "99% C 1s", "DFT's"], [393.7, 601.3, 2, "99% N 1s", "DFT's"], [673.2, 1012.9, 8, "100% F 1s", "DFT's"]], "BEB_cross_section_Å²": {"15 eV": 0.233, "20 eV": 2.63, "30 eV": 7.02, "50 eV": 11.5, "70 eV": 13.3, "100 eV": 14.0, "200 eV": 12.4, "500 eV": 7.99, "1000 eV": 5.03}, "its_peak": {"eV": 102, "Å²": 14.0}, "BEB_rate_coefficient_for_Maxwellian_electrons_m³_per_s": {"kT = 2 eV": 5.6e-17, "kT = 3 eV": 8.7e-16, "kT = 5 eV": 9.1e-15, "kT = 10 eV": 6.6e-14}, "agreement": "Its first level, at 13.71 eV, is 3% above ωB97M-V's vertical ionisation energy. Its peak is 19% above that on Hartree–Fock's levels, and its rate at kT = 3 eV is 58% above theirs."}, "in_ωB97M-V": {"dipole_moment_D": 8.13, "mean_polarisability_Å³": 9.48}, "atoms_in_ωB97X-D3(BJ)_Å": "Ti 0.000 0.000 0.000; F 0.482 -1.631 0.438; F 0.399 -0.044 -1.717; F 1.078 0.900 1.067; F -1.705 -0.089 0.441; C -1.333 4.612 -1.173; C -0.945 3.248 -0.839; N -0.640 2.180 -0.575; H -0.937 5.296 -0.421; H -2.421 4.685 -1.196; H -0.930 4.875 -2.152", "notes_on_the_results": {"doubts": ["ωB97M-V is 0.42 eV from CCSD(T) for the vertical ionisation energy, so the main value is unsure."]}, "run_times": ["ωB97X-D3(BJ) relaxations of a neutral species, with its vibrations, and its single points in four functionals and with spin–orbit coupling, and its ions at that structure, its Hartree–Fock orbitals and its dipole in small fields, in PySCF (11 atoms): 834 s on 8 vCPUs (AMD EPYC).", "ωB97X-D3(BJ) single points of a neutral and its cation, with the neutral's Hartree–Fock orbitals and G0W0 levels, in PySCF (11 atoms): 123 s on 8 vCPUs (Intel Xeon)."]}